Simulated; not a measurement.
{"formula": "Sr3CaS4", "space_group": "Cmmm", "property": "large polarons", "method": {"name": "r²SCAN+rVV10, by Fröhlich's model and Feynman's solution of it, from the band masses, the Born charges and the vibrations at Γ, with the response to a field in r²SCAN", "program": "dft", "known_error": "In our tests on six simple semiconductors and halides, the electrons' coupling lay within 20% of the value that follows from measurements in five (listed by Devreese, arXiv:cond-mat/0004497) and was half of it in CuCl (whose measured phonon we took from memory), and holes, edges of d or f bands and compounds of Pb, Bi or Po weren't tested."}, "notes": ["Masses are in electron masses, at the polar phonons' energy from each band edge, and α is the Fröhlich coupling. The model leaves out short-range forces, which can trap a carrier whatever its α.", "Here k is in the reciprocal vectors of the cell that is given.", "The remaining notes are on the crystal's structure and ground state.", "The gap in r²SCAN+rVV10 is typically 20 to 30% too narrow, by our tests."], "structure": {"cell": {"a": 8.396, "b": 11.869, "c": 4.196}, "sites": [["Sr", "2a", 0, 0, 0], ["Sr", "4f", 0.25, 0.25, 0.5], ["Ca", "2b", 0.5, 0, 0], ["S", "4h", 0.2587, 0, 0.5], ["S", "4i", 0, 0.2545, 0]], "relaxed_in": "r²SCAN+rVV10", "starting_structure": "a calculated one from the Materials Project"}, "values": {"electron_frohlich_coupling": null, "electron_polaron_binding_meV": null, "electron_polaron_mass_m_e": null, "hole_frohlich_coupling": 2.27, "hole_polaron_binding_meV": 88, "hole_polaron_mass_m_e": 1.4, "mean_longitudinal_polar_phonon_meV": 38}, "ground_state": {"method": "r²SCAN+rVV10", "program": "dft", "energy_above_hull_meV_per_atom": 14, "magnetic_order": "none"}, "notes_on_the_results": {"notes": ["ε∞ is 4.38 and ε₀ is 10.6, and 1/ε∞ − 1/ε₀, as a mean over directions, is 0.134. The longitudinal polar modes that screen most lie at about 38 meV.", "Electrons, at the zone-boundary point k = (0, 1, 0.5): the conductivity mass is 0.43, and α uses ⟨√m⟩² = 0.46, over 2 bands. Summed over the polar modes, α is 1.72, and with a mean phonon of 38 meV the length √(ħ/2mω) is 14.9 Å. The polaron is bound by 66.3 meV, and its mass is 0.60. The bands' mixing, which is left out, would make the polaron heavier. None of these numbers for the electrons counts as a value, since in r²SCAN+rVV10 another valley at Γ, or a flat stretch of the band, lies within 0.05 eV of their edge, and the model leaves that out.", "Holes, at Γ: the conductivity mass is 0.91, and α uses ⟨√m⟩² = 0.79, over 3 bands. Summed over the polar modes, α is 2.27, and with a mean phonon of 38 meV the length √(ħ/2mω) is 11.3 Å. The polaron is bound by 88.0 meV, and its mass is 1.4. The bands' mixing, which is left out, would make the polaron heavier. By direction and band, the masses run from about 0.25 to 1.6 or more, so one mass stands for them only roughly."]}, "run_times": {"this_property": ["r²SCAN+rVV10 finite-difference Γ-point phonons with their ground state (8 atoms, 80 k-points): 6.8 min on 4 vCPUs (AMD EPYC 7R43).", "r²SCAN DFPT permittivity and Born charges with their ground state (8 atoms, 80 k-points, further k-points of its own for the field's response): 17 s on 4 vCPUs (AMD EPYC).", "r²SCAN+rVV10 single point with band energies, 4 runs (8 atoms, 54 k-points): from 3 s (bands at 4 k-points) to 9 s (bands at 56 k-points) on 4 vCPUs (AMD EPYC), summing to 23 s.", "Together these used 30 vCPU-minutes."]}}